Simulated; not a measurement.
{"formula": "Cu2InF6", "space_group": "Pnnm", "property": "phonon spectrum", "method": {"name": "harmonic phonons by finite displacements in r²SCAN", "program": "The DFT code for the forces and phonopy 4.13 for the interpolation, with our own scripts for the force constants and sums", "known_error": "In our tests of r²SCAN on magnetic insulators, mostly with a U, the highest optical frequency at Γ, without any longitudinal shift, was typically 1% from the measured one and at worst 35% (17 crystals), and the entropy, which lacks the spins' part, up to 22% too low (4)."}, "notes": ["The force constants are from frozen waves at 8 distinct wavevectors, on a superlattice that is at least 9 Å across. The softest waves were calculated again with more k-points.", "On a superlattice under 10 Å across the displacements may be off by 5% or more, since it has few of the long waves on which they rest.", "The sums over the modes are given whether or not the crystal survives to each temperature, and leave out anharmonicity, thermal expansion and the spins' part.", "An instability between the calculated wavevectors could be missed, as could a weak one to a uniform strain.", "The Debye temperature is that of a Debye spectrum with the same mean frequency, and can lie far from the usual one, which rests on the sound waves.", "The dispersion's lines are in the reciprocal axes of the conventional cell, and run from Γ up to the wave that doubles the primitive cell. A point with * is interpolated, which is least sure for the lowest branches, and can make a real mode imaginary. On a superlattice under 10 Å across, a low mode with * can be off by half or more, as one was in our test of HfVGe. Without the LO–TO splitting, its longitudinal modes may be too low at ζ = 0, and any interpolated point is less sure.", "Wavevectors q are in the reciprocal axes of the conventional cell.", "The remaining notes are on the crystal's structure and ground state.", "r²SCAN can choose the wrong magnetic order, or give one to a crystal that really has none."], "caution": "Some of these results are doubtful; see the notes after them.", "values": {"has_imaginary_modes": false, "highest_frequency_cm-1": 506, "optical_frequencies_at_gamma_cm-1": [50, 55, 62, 85, 86, 93, 94, 106, 106, 107, 118, 122, 139, 141, 148, 158, 159, 161, 164, 165, 171, 173, 190, 210, 210, 216, 220, 234, 240, 258, 263, 274, 282, 287, 303, 308, 312, 319, 322, 342, 374, 379, 386, 400, 415, 457, 458, 462, 464, 498, 506], "frequencies_at_zone_boundary_cm-1": {"q = (0, 0, 1/2)": [32, 32, 36, 36, 82, 82, 87, 87, 88, 88, 98, 98, 122, 122, 127, 127, 142, 142, 151, 151, 164, 164, 179, 179, 180, 180, 192, 192, 226, 226, 227, 227, 276, 276, 286, 286, 293, 293, 309, 309, 319, 319, 357, 357, 377, 377, 402, 402, 462, 462, 464, 464, 502, 502], "q = (0, 1/2, 0)": [40, 40, 50, 50, 78, 78, 85, 85, 91, 91, 103, 103, 108, 108, 115, 115, 143, 143, 157, 157, 160, 160, 166, 166, 186, 186, 209, 209, 234, 234, 240, 240, 266, 266, 267, 267, 306, 306, 314, 314, 315, 315, 343, 343, 395, 395, 408, 408, 460, 460, 461, 461, 502, 502], "q = (1/2, 0, 1/2)": [40, 40, 47, 47, 72, 72, 90, 90, 96, 96, 99, 99, 107, 107, 112, 112, 147, 147, 158, 158, 171, 171, 172, 172, 184, 184, 199, 199, 221, 221, 257, 257, 261, 261, 276, 276, 303, 303, 304, 304, 314, 314, 350, 350, 388, 388, 415, 415, 455, 455, 466, 466, 494, 494], "q = (0, 1/2, 1/2)": [43, 43, 63, 63, 85, 85, 89, 89, 96, 96, 97, 97, 111, 111, 123, 123, 127, 127, 140, 140, 164, 164, 177, 177, 184, 184, 213, 213, 223, 223, 234, 234, 275, 275, 288, 288, 303, 303, 304, 304, 324, 324, 336, 336, 395, 395, 397, 397, 461, 461, 466, 466, 502, 502], "q = (1/2, 0, 0)": [48, 48, 62, 62, 72, 72, 79, 79, 90, 90, 92, 92, 108, 108, 125, 125, 147, 147, 152, 152, 169, 169, 171, 171, 186, 186, 187, 187, 224, 224, 248, 248, 273, 273, 283, 283, 299, 299, 302, 302, 315, 315, 351, 351, 391, 391, 408, 408, 461, 461, 467, 467, 492, 492], "q = (1/2, 1/2, 1/2)": [56, 56, 60, 60, 78, 78, 85, 85, 94, 94, 101, 101, 110, 110, 115, 115, 118, 118, 157, 157, 167, 167, 178, 178, 199, 199, 200, 200, 219, 219, 246, 246, 264, 264, 282, 282, 302, 302, 307, 307, 317, 317, 348, 348, 387, 387, 417, 417, 455, 455, 465, 465, 495, 495], "q = (1/2, 1/2, 0)": [61, 61, 67, 67, 74, 74, 81, 81, 83, 83, 94, 94, 111, 111, 117, 117, 146, 146, 152, 152, 161, 161, 163, 163, 206, 206, 208, 208, 219, 219, 225, 225, 283, 283, 288, 288, 291, 291, 299, 299, 324, 324, 346, 346, 392, 392, 410, 410, 460, 460, 467, 467, 493, 493]}, "dispersion_cm-1": {"(ζ, 0, 0)": {"ζ = 0": [0, 0, 0, 50, 55, 62, 85, 86, 93, 94, 106, 106, 107, 118, 122, 139, 141, 148, 158, 159, 161, 164, 165, 171, 173, 190, 210, 210, 216, 220, 234, 240, 258, 263, 274, 282, 287, 303, 308, 312, 319, 322, 342, 374, 379, 386, 400, 415, 457, 458, 461, 464, 498, 506], "ζ = 1/4*": [24, 28, 45, 59, 61, 65, 88, 89, 92, 93, 96, 102, 106, 112, 122, 138, 139, 144, 153, 155, 163, 168, 170, 172, 185, 187, 194, 194, 212, 234, 248, 250, 259, 273, 274, 275, 289, 299, 307, 313, 317, 321, 342, 365, 385, 390, 401, 415, 457, 462, 464, 464, 494, 501], "ζ = 1/2": [48, 48, 62, 62, 72, 72, 79, 79, 90, 90, 92, 92, 108, 108, 125, 125, 147, 147, 152, 152, 169, 169, 171, 171, 186, 186, 187, 187, 224, 224, 248, 248, 273, 273, 283, 283, 299, 299, 302, 302, 315, 315, 351, 351, 391, 391, 408, 408, 461, 461, 467, 467, 492, 492]}, "(0, ζ, 0)": {"ζ = 0": [0, 0, 0, 50, 55, 62, 85, 86, 93, 94, 106, 106, 107, 118, 122, 139, 141, 148, 158, 159, 161, 164, 165, 171, 173, 190, 210, 210, 216, 220, 234, 240, 258, 263, 274, 282, 287, 303, 308, 312, 319, 322, 342, 374, 379, 386, 400, 415, 457, 458, 461, 464, 498, 506], "ζ = 1/4*": [23, 26, 49, 54, 59, 74, 79, 85, 89, 98, 101, 106, 107, 108, 118, 140, 142, 147, 148, 157, 160, 166, 167, 169, 183, 186, 194, 217, 227, 232, 233, 247, 252, 261, 273, 280, 294, 308, 310, 312, 315, 319, 343, 358, 385, 395, 402, 413, 458, 459, 461, 463, 499, 505], "ζ = 1/2": [40, 40, 50, 50, 78, 78, 85, 85, 91, 91, 103, 103, 108, 108, 115, 115, 143, 143, 157, 157, 160, 160, 166, 166, 186, 186, 209, 209, 234, 234, 240, 240, 266, 266, 267, 267, 306, 306, 314, 314, 315, 315, 343, 343, 395, 395, 408, 408, 460, 460, 461, 461, 502, 502]}, "(0, 0, ζ)": {"ζ = 0": [0, 0, 0, 50, 55, 62, 85, 86, 93, 94, 106, 106, 107, 118, 122, 139, 141, 148, 158, 159, 161, 164, 165, 171, 173, 190, 210, 210, 216, 220, 234, 240, 258, 263, 274, 282, 287, 303, 308, 312, 319, 322, 342, 374, 379, 386, 400, 415, 457, 458, 461, 464, 498, 506], "ζ = 1/4*": [17, 18, 42, 47, 53, 69, 82, 89, 96, 97, 99, 101, 120, 121, 125, 133, 137, 147, 150, 157, 160, 167, 169, 169, 182, 189, 200, 204, 218, 220, 233, 234, 265, 273, 278, 284, 294, 298, 304, 313, 319, 321, 346, 369, 378, 383, 399, 410, 459, 461, 463, 464, 499, 505], "ζ = 1/2": [32, 32, 36, 36, 82, 82, 87, 87, 88, 88, 98, 98, 122, 122, 127, 127, 142, 142, 151, 151, 164, 164, 179, 179, 180, 180, 192, 192, 226, 226, 227, 227, 276, 276, 286, 286, 293, 293, 309, 309, 319, 319, 357, 357, 377, 377, 402, 402, 462, 462, 464, 464, 502, 502]}}, "density_of_states": {"bin_width_cm-1": 40, "percent_of_modes": [1, 10, 16, 10, 12, 8, 7, 13, 4, 4, 3, 7, 4]}, "mean_frequency_cm-1": 230, "mean_frequency_by_element_cm-1": {"Cu": 158, "In": 170, "F": 263}, "debye_temperature_of_the_mean_frequency_K": 441, "widest_gap_cm-1": 38, "branch_groups": [{"branches": 42, "range_cm-1": [0, 324], "kinetic_energy_percent": {"F": 60, "Cu": 28, "In": 12}}, {"branches": 6, "range_cm-1": [337, 417], "kinetic_energy_percent": {"F": 90}}, {"branches": 4, "range_cm-1": [455, 467], "kinetic_energy_percent": {"F": 86, "In": 12}}, {"branches": 2, "range_cm-1": [491, 506], "kinetic_energy_percent": {"F": 96}}], "zero_point_energy_meV_per_atom": 42.7, "vibrational_free_energy_meV_per_atom": {"50 K": 42, "100 K": 39, "200 K": 23, "298 K": -2, "600 K": -121, "1000 K": -336}, "vibrational_entropy_J_per_K_mol_atoms": {"50 K": 3.2, "100 K": 9.4, "200 K": 20.6, "298 K": 28.9, "600 K": 45.2, "1000 K": 57.7}, "isochoric_heat_capacity_J_per_K_mol_atoms": {"50 K": 5.9, "100 K": 12.5, "200 K": 19.4, "298 K": 22.0, "600 K": 24.1, "1000 K": 24.6}, "isochoric_specific_heat_at_298_K_J_per_g_K": 0.557, "mean_on_site_force_constant_N_per_m": {"Cu": 130, "In": 314, "F": 96}, "rms_displacement_along_one_axis_at_298_K_Å": {"Cu": 0.119, "In": 0.108, "F": 0.137}, "rms_displacement_along_one_axis_at_0_K_Å": {"Cu": 0.049, "In": 0.04, "F": 0.069}, "rms_displacement_by_axis_at_298_K_Å": {"Cu": {"a": 0.136, "b": 0.119, "c": 0.098}, "In": {"a": 0.124, "b": 0.098, "c": 0.098}, "F": {"a": 0.149, "b": 0.129, "c": 0.133}}}, "structure": {"cell": {"a": 4.778, "b": 5.805, "c": 8.884}, "sites": [["Cu", "4e", 0, 0, 0.1822], ["In", "2c", 0, 0.5, 0], ["F", "4g", 0.1777, 0.1662, 0], ["F", "8h", 0.2485, 0.1422, 0.3334]], "relaxed_in": "r²SCAN", "starting_structure": "a calculated one from the Alexandria database"}, "ground_state": {"method": "r²SCAN", "program": "dft", "energy_above_hull_meV_per_atom": 88, "magnetic_order": "ferromagnetic"}, "notes_on_the_results": {"notes": ["With so small a gap the electrons are smeared by 0.15 eV, as a metal's are, which can put some of them across it.", "The band gap in r²SCAN is too small for Born charges, so the LO–TO splitting is left out near Γ, and the top of each band of modes may be too low. So may the highest frequency, and any gap between the bands may be too wide or not be real.", "The zone's boundary is listed only where a wave doubles the cell. The softest mode there has 36% of its kinetic energy on In, 33% on Cu and 31% on F, and moves the atoms mostly along a.", "The forces are those of its calculated ferromagnetic order at 0 K.", "The remaining notes are on the crystal's structure and ground state.", "Without a U, the gap in r²SCAN of a compound with moments on an open d shell can be several times too narrow."]}, "run_times": {"this_property": ["r²SCAN single point, 84 runs (spin-polarised): from 18 s (18 atoms, 192 k-points) to 4.3 min (36 atoms, 192 k-points) on 16 vCPUs (AMD EPYC), summing to 2.8 h.", "phonopy, phonon spectrum and thermal properties from given force constants (18 atoms): 2 s on 4 vCPUs (Intel Xeon).", "phonopy, phonon density of states from given force constants (18 atoms): 1 s on 4 vCPUs (Intel Xeon).", "phonopy, phonon dispersion from given force constants (18 atoms): 1 s on 4 vCPUs (Intel Xeon).", "Together these used 44 vCPU-hours."]}}